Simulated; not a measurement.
{"formula": "NbCuP2", "space_group": "Pnma", "property": "band gap", "method": {"name": "HSE06, without phonons or spin–orbit coupling", "program": "dft", "known_error": "In our tests HSE06 closed several narrow gaps, of up to 0.3 eV, and an optical one of 0.75 eV. A zero can also be false where the real crystal has a lower symmetry."}, "values": {"band_gap_eV": 0.0}, "structure": {"cell": {"a": 5.628, "b": 3.369, "c": 12.213}, "sites": [["Nb", "4c", 0.0111, 0.25, 0.1687], ["Cu", "4c", 0.0305, 0.25, 0.4127], ["P", "4c", 0.1498, 0.25, 0.6959], ["P", "4c", 0.1803, 0.25, 0.9665]], "relaxed_in": "r²SCAN", "starting_structure": "a calculated one from the Alexandria database"}, "ground_state": {"method": "r²SCAN", "program": "dft", "energy_above_hull_meV_per_atom": 91, "band_gap_eV": 0.0, "magnetic_order": "none"}, "run_times": {"this_property": ["HSE06 single point with band energies (16 atoms, 64 k-points, bands at 10 k-points): 26 s on 16 vCPUs (AMD EPYC)."]}}